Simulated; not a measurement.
{"series": "NH* → H* + N* on Ir(111)", "what_changes": "the layer that covers the face", "about": "These values are gathered from the members' own records, and the series may have further members that aren't given here. A pair of members is compared in the methods that have both. The methods disagree on it if two put it in opposite orders, each by more than any stated margin, and it's otherwise too close to tell if one is within that margin. Signs are counted likewise. A percentage is null where the mean size is within the margin. Agreement between methods doesn't show that they're right.", "quantities": [{"quantity": "the top above the reactants, in eV", "methods_and_checks": ["Plane-wave PAW DFT. rev-vdW-DF2 made the structures and vibrations, from starts that learned potentials proposed, and r²SCAN+rVV10, optB88-vdW and RPBE are single points on those structures. optB88-vdW is close kin to rev-vdW-DF2, so their agreement shows little. RPBE has no dispersion, so it binds large fragments too weakly, to the slab and to each other. A star marks what is adsorbed. Energies are electronic, with no zero-point energy unless they say so. PET-MAD ran with D3 dispersion. A covered cell keeps its whole layer, and no barrier to getting through that is counted. Against 15 barriers of small molecules on Ru, Rh, Ir and NiAl, derived from measurements (three are those of functionals that match molecular beams, one of them RPBE), the mean absolute error was 0.41 eV (46% of the mean size) in rev-vdW-DF2, 0.50 (55%) in r²SCAN+rVV10, 0.35 (39%) in optB88-vdW and 0.16 (18%) in RPBE. On average rev-vdW-DF2 put the 7 from the gas 0.56 eV (77%) too low, the 5 splittings on the surface 0.29 eV (31%) too low and the 3 recombinations 0.28 eV (22%) too high. In rev-vdW-DF2, 29 differences between them of over 0.2 eV (0.87 on average) were 58% off, and 86% had the right sign. So rev-vdW-DF2 missed our pass mark (0.2 eV and 25%, with differences under 50% off and 85% right in sign). RPBE met it. Trends between faces are barely tested. No measured case had a halogen, a precursor or a large ligand, or was on Mo or a silicide. That check is of clean faces. Among spectators only two values were checked, water's binding among O on Ru and CO's barrier to burning among O on Rh (with 0.44 of a layer, against the measured 0.5), and the mean absolute error was 0.18 eV (20% of the mean size) in rev-vdW-DF2, 0.33 (37%) in r²SCAN+rVV10, 0.18 (21%) in optB88-vdW and 0.27 (30%) in RPBE. These are too few for a pass."], "members": [{"member": "none", "rev-vdW-DF2": 1.19, "r²SCAN+rVV10": 1.21, "optB88-vdW": 1.24, "RPBE": 1.2}, {"member": "NH*, 6 in the cell, or 5.8 a nm²", "note": "Its own record lists doubts. ", "rev-vdW-DF2": 0.96, "r²SCAN+rVV10": 0.98, "optB88-vdW": 0.99, "RPBE": 0.98}, {"member": "NH*, 8 in the cell, or 7.8 a nm²", "note": "Its own record lists doubts. ", "rev-vdW-DF2": 0.98, "r²SCAN+rVV10": 1.08, "optB88-vdW": 1.01, "RPBE": 0.97}], "agreement": {"margin": 0.05, "all methods but RPBE": {"on_each_member's_sign": {"agree": 3, "disagree": 0}, "on_each_pair's_order": {"agree": 2, "disagree": 0, "too_close_to_tell": 1}}, "all methods": {"on_each_member's_sign": {"agree": 3, "disagree": 0}, "on_each_pair's_order": {"agree": 2, "disagree": 0, "too_close_to_tell": 1}}, "r²SCAN+rVV10 against rev-vdW-DF2": {"on_each_member's_sign": {"agree": 3, "disagree": 0}, "on_each_pair's_order": {"agree": 2, "disagree": 0, "too_close_to_tell": 1}, "mean_difference": 0.0467, "mean_absolute_difference_as_percent_of_the_mean_size": 4.5, "mean_absolute_difference_in_changes_between_members_as_percent_of_their_mean_size": 34.8}, "optB88-vdW against rev-vdW-DF2": {"on_each_member's_sign": {"agree": 3, "disagree": 0}, "on_each_pair's_order": {"agree": 2, "disagree": 0, "too_close_to_tell": 1}, "mean_difference": 0.0367, "mean_absolute_difference_as_percent_of_the_mean_size": 3.5, "mean_absolute_difference_in_changes_between_members_as_percent_of_their_mean_size": 8.7}, "RPBE against rev-vdW-DF2": {"on_each_member's_sign": {"agree": 3, "disagree": 0}, "on_each_pair's_order": {"agree": 2, "disagree": 0, "too_close_to_tell": 1}, "mean_difference": 0.00667, "mean_absolute_difference_as_percent_of_the_mean_size": 1.3, "mean_absolute_difference_in_changes_between_members_as_percent_of_their_mean_size": 13.0}}}]}